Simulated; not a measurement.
{"formula": "BiSiTe3", "space_group": "P-31m", "property": "shifts of the vibrations at Γ with pressure", "method": {"name": "harmonic modes at Γ, from force constants by displacements in r²SCAN+rVV10, in cells with 2% less and more volume, with the shape and atoms relaxed", "program": "The DFT code, with our own scripts for the modes and their slopes", "known_error": "In our tests on 14 insulators without moments, half of 62 measured slopes, all under 10 cm⁻¹ per GPa, were met within 0.4, and nine in ten within 1.1."}, "notes": ["A Grüneisen parameter is −d ln ν/d ln V, and a slope is that times the frequency over the bulk modulus, both at zero pressure and 0 K.", "Under 50 cm⁻¹ neither a Grüneisen parameter nor a slope counts as a value, since a small error in the forces can change them much.", "In our tests, two codes' Grüneisen parameters differed by up to 0.15 for lines above 170 cm⁻¹, and mostly by up to 0.4 for those from 90 to 150, and none under 90 was compared. For a line near 90 cm⁻¹ that pressure softens fast, they were −5.9 and −4.4.", "Polar modes are taken at their transverse frequencies.", "The vibrations are calculated without spin–orbit coupling, which can shift them with such heavy atoms.", "The remaining notes are on the crystal's structure and ground state.", "The ground state's two gaps alone don't show whether spin–orbit coupling has inverted the bands.", "Without spin–orbit coupling, the gap in r²SCAN+rVV10 of a compound of Pb, Bi or Po can be far wider than the real one, as it is in PbTe and Bi₂Te₃.", "With spin–orbit coupling a gap in r²SCAN+rVV10 is usually too narrow, unless the bands are inverted, so it needn't be nearer the real one than the gap without."], "values": {"highest_mode_slope_cm-1_per_GPa": 3.5, "highest_mode_gruneisen_parameter": 0.14, "least_gruneisen_parameter_of_modes_from_50_cm-1": -0.2, "modes": [{"frequency_cm-1": 26, "symmetry": "A2g", "allowed_in": "neither Raman nor infrared", "gruneisen_parameter": null, "slope_cm-1_per_GPa": null, "kinetic_energy_and_motion": "Bi 51%, Te 49%"}, {"frequency_cm-1": 62, "symmetry": "Eg", "allowed_in": "Raman", "gruneisen_parameter": -0.1, "slope_cm-1_per_GPa": -0.4, "kinetic_energy_and_motion": "Te 55%, Bi 45%"}, {"frequency_cm-1": 69, "symmetry": "A2g", "allowed_in": "neither Raman nor infrared", "gruneisen_parameter": 2.1, "slope_cm-1_per_GPa": 7.1, "kinetic_energy_and_motion": "Te 51%, Bi 49%; stretches Bi–Te"}, {"frequency_cm-1": 70, "symmetry": "Eu", "allowed_in": "infrared", "gruneisen_parameter": -0.2, "slope_cm-1_per_GPa": -0.6, "kinetic_energy_and_motion": "Te 67%, Bi 27%; bends Si₂Te₆ groups"}, {"frequency_cm-1": 74, "symmetry": "A2u", "allowed_in": "infrared", "gruneisen_parameter": -0.2, "slope_cm-1_per_GPa": -0.7, "kinetic_energy_and_motion": "Te 49%, Bi 28%, Si 23%; bends Si₂Te₆ groups"}, {"frequency_cm-1": 79, "symmetry": "Eu", "allowed_in": "infrared", "gruneisen_parameter": 0.9, "slope_cm-1_per_GPa": 3.3, "kinetic_energy_and_motion": "Te 62%, Bi 37%; stretches Bi–Te"}, {"frequency_cm-1": 82, "symmetry": "Eg", "allowed_in": "Raman", "gruneisen_parameter": 0.4, "slope_cm-1_per_GPa": 1.4, "kinetic_energy_and_motion": "Te 85%; bends Si₂Te₆ groups"}, {"frequency_cm-1": 92, "symmetry": "A1u", "allowed_in": "neither Raman nor infrared", "gruneisen_parameter": 0.8, "slope_cm-1_per_GPa": 3.7, "kinetic_energy_and_motion": "Te 100%; bends Si₂Te₆ groups"}, {"frequency_cm-1": 92, "symmetry": "Eg", "allowed_in": "Raman", "gruneisen_parameter": 0.6, "slope_cm-1_per_GPa": 2.7, "kinetic_energy_and_motion": "Te 53%, Bi 47%; stretches Bi–Te"}, {"frequency_cm-1": 106, "symmetry": "Eg", "allowed_in": "Raman", "gruneisen_parameter": 0.5, "slope_cm-1_per_GPa": 2.8, "kinetic_energy_and_motion": "Te 97%; bends Si₂Te₆ groups"}, {"frequency_cm-1": 107, "symmetry": "Eu", "allowed_in": "infrared", "gruneisen_parameter": 0.8, "slope_cm-1_per_GPa": 3.9, "kinetic_energy_and_motion": "Te 97%; bends Si₂Te₆ groups"}, {"frequency_cm-1": 111, "symmetry": "A1g", "allowed_in": "Raman", "gruneisen_parameter": 0.8, "slope_cm-1_per_GPa": 4.5, "kinetic_energy_and_motion": "Te 100%; bends Si₂Te₆ groups"}, {"frequency_cm-1": 138, "symmetry": "A2u", "allowed_in": "infrared", "gruneisen_parameter": 0.4, "slope_cm-1_per_GPa": 2.5, "kinetic_energy_and_motion": "Te 64%, Bi 36%; stretches Bi–Te"}, {"frequency_cm-1": 140, "symmetry": "A1g", "allowed_in": "Raman", "gruneisen_parameter": 0.4, "slope_cm-1_per_GPa": 2.5, "kinetic_energy_and_motion": "Te 99%; stretches Si–Te symmetrically"}, {"frequency_cm-1": 239, "symmetry": "A2u", "allowed_in": "infrared", "gruneisen_parameter": 0.19, "slope_cm-1_per_GPa": 2.2, "kinetic_energy_and_motion": "Si 72%, Te 25%; stretches Si–Te symmetrically"}, {"frequency_cm-1": 342, "symmetry": "Eg", "allowed_in": "Raman", "gruneisen_parameter": 0.16, "slope_cm-1_per_GPa": 2.6, "kinetic_energy_and_motion": "Si 90%; stretches Si–Te antisymmetrically"}, {"frequency_cm-1": 345, "symmetry": "Eu", "allowed_in": "infrared", "gruneisen_parameter": 0.17, "slope_cm-1_per_GPa": 2.9, "kinetic_energy_and_motion": "Si 88%; stretches Si–Te antisymmetrically"}, {"frequency_cm-1": 496, "symmetry": "A1g", "allowed_in": "Raman", "gruneisen_parameter": 0.14, "slope_cm-1_per_GPa": 3.5, "kinetic_energy_and_motion": "Si 99%; stretches Si–Si"}], "bulk_modulus_GPa": 21, "percent_change_of_axes_for_1_percent_of_volume": {"a": 0.16, "c": 0.68}}, "structure": {"cell": {"a": 7.294, "c": 7.306}, "sites": [["Bi", "2c", "1/3", "2/3", 0], ["Si", "2e", 0, 0, 0.1584], ["Te", "6k", 0.3265, 0, 0.2725]], "relaxed_in": "r²SCAN+rVV10", "starting_structure": "a calculated one, made by putting other elements into a structure from the Materials Project or the Crystallography Open Database and relaxing it with the learned potential PET-OMat"}, "ground_state": {"method": "r²SCAN+rVV10", "program": "dft", "energy_above_hull_meV_per_atom": 0, "magnetic_order": "none"}, "notes_on_the_results": {"notes": ["A separate calculation of its harmonic spectrum, by frozen waves, found no imaginary mode at its own wavevectors."]}, "run_times": {"this_property": ["r²SCAN+rVV10 relaxation in a fixed cell, 7 runs (10 atoms, 5×5×5 k-mesh): from 8 s (1 step) to 13 s (4 steps) on 16 vCPUs (AMD EPYC), summing to 72 s.", "r²SCAN+rVV10 finite-difference Γ-point phonons with their ground state, 4 runs (10 atoms): from 55 s (81 k-points) to 2.7 min (7×7×7 k-mesh) on 16 vCPUs (AMD EPYC), summing to 8.6 min.", "Together these used 2.6 vCPU-hours."]}}